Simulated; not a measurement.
{"formula": "Cr2NiPd8", "space_group": "C2/m", "property": "Bader charges", "method": {"name": "r²SCAN, with Bader's analysis of the density", "program": "our DFT code", "known_error": "In our tests on over 100 crystals, our DFT code's and VASP's mean charges of an element differed by 0.01 e in the median, and by about 0.3 e at most, in perchlorates, where our DFT code's match a calculation with all the electrons."}, "notes": ["Sites are numbered by element in the order of the structure's list, and are given only where an element's atoms differ by 0.05 e or more.", "A Bader charge is not an oxidation state: in a salt it's usually smaller, and in an alloy it also counts how the atoms share the space.", "Our own script averages the atoms' charges, and gives any maximum of the density on a bond between two like atoms of a non-metal or metalloid to those atoms.", "Electrons between the atoms, as in an electride, count as an atom's unless the density has a maximum there.", "The remaining notes are on the crystal's structure and ground state.", "r²SCAN puts the magnetic metals Cr, Fe and Co too low in energy beside many of their compounds, so one that has been made can seem unstable, most of all where that element is among its competing phases.", "r²SCAN can give a metal moments that are too large, or that the real one lacks, and can choose the wrong order."], "structure": {"cell": {"a": 13.793, "b": 3.934, "c": 6.115, "beta": 106.22}, "sites": [["Cr", "4i", 0.2745, 0, 0.3599], ["Ni", "2a", 0, 0, 0], ["Pd", "4i", 0.0952, 0, 0.4546], ["Pd", "4i", 0.1791, 0, 0.9168], ["Pd", "4i", 0.3592, 0, 0.8099], ["Pd", "4i", 0.456, 0, 0.2674]], "relaxed_in": "r²SCAN", "starting_structure": "a calculated one from the Alexandria database"}, "values": {"mean_charges_e": {"Cr": 0.96, "Ni": 0.39, "Pd": -0.29}, "charges_of_unlike_sites_e": {"Pd1": -0.33, "Pd2": -0.29, "Pd3": -0.34, "Pd4": -0.19}, "mean_basin_volumes_Å3": {"Cr": 10.7, "Ni": 11.4, "Pd": 15.8}}, "ground_state": {"method": "r²SCAN", "program": "our DFT code", "energy_above_hull_meV_per_atom": 37, "magnetic_order": "antiferromagnetic"}, "run_times": {"this_property": ["Our DFT code, r²SCAN single point with Bader charges (22 atoms, 294 k-points, spin-polarised): 4.5 min on 16 vCPUs (Intel Xeon)."]}}